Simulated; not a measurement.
{"formula": "K4SnO4", "space_group": "P-1", "property": "point defect", "of": {"defect": "F on O's site", "site": ["O", "2i", 0.0327, 0.7964, 0.8787]}, "method": {"name": "HSE06 supercell at one k-point, with the atoms held where r²SCAN left them after a search in PBEsol, and corrected for its size", "program": "VASP 6.6.1, with our DFT code for the band gap and the permittivities, and pydefect 0.10.1 for the correction"}, "notes": ["VASP then ran HSE06 on three of the defect's structures and on the perfect cell, with the atoms held. Those are the states that were stable in r²SCAN or might become so, and the hybrid hasn't tested any other charge. The valence-band top is the perfect cell's highest level, moved by r²SCAN's step from its k-point to the true top, and the gap of 4.0 eV is HSE06's by our DFT code. These values leave out spin–orbit coupling, which hardly changes the ground state's gap.", "The remaining notes are on the crystal's structure and ground state.", "The gap in r²SCAN is typically 20 to 30% too narrow, by our tests."], "caution": "Some of these results are doubtful; see the notes after them.", "values": {"host_band_gap_eV": 4.01, "stable_charges": [1, -1], "transition_levels": [{"charges": "+1/-1", "above_valence_band_eV": 3.26, "below_conduction_band_eV": 0.75}]}, "structure": {"cell": {"a": 6.502, "b": 6.516, "c": 9.736, "alpha": 71.77, "beta": 79.76, "gamma": 67.15}, "sites": [["K", "2i", 0.2224, 0.4604, 0.1157], ["K", "2i", 0.2417, 0.2622, 0.5258], ["K", "2i", 0.2573, 0.9129, 0.3314], ["K", "2i", 0.2746, 0.0112, 0.9409], ["Sn", "2i", 0.2785, 0.6549, 0.7467], ["O", "2i", 0.0327, 0.7964, 0.8787], ["O", "2i", 0.1324, 0.66, 0.585], ["O", "2i", 0.4641, 0.3419, 0.8544], ["O", "2i", 0.4679, 0.8468, 0.6921]], "relaxed_in": "r²SCAN", "starting_structure": "a measured one from the Crystallography Open Database"}, "ground_state": {"method": "r²SCAN", "program": "our DFT code", "energy_above_hull_meV_per_atom": 0, "magnetic_order": "none"}, "notes_on_the_results": {"notes": ["Charges from +1 to −1 were calculated, in a supercell of 54 atoms whose images lie 10.7 Å apart. There, at one mean-value k-point, away from Γ, VASP relaxed 13 defect structures with PBEsol, and then, with r²SCAN, the best at each charge that the defect held. A relaxation stops, often at its first step in the second functional, once it is predicted to gain under 4 meV more in the first or 8 meV in the second, and that gain is counted. One that runs out of steps may have up to 50 meV left. The size correction (after Kumagai and Oba) uses a static permittivity of 6.7 to 8.1 by axis. Of three sites it is on the one that is lowest at a charge of +1, by 0.08 and 0.13 eV in PBEsol. Its other charges were started only there, and on another site its levels may differ. Of the four sites that O has, only three were calculated.", "As the Fermi level rises through the gap, the defect's charge goes from +1 to −1. (+1/−1) lies 3.26 eV above the valence-band top and 0.75 eV below the conduction-band bottom. It takes more than one electron at once (negative U), and there the charge 0 lies 0.13 eV higher.", "Counting from the valence-band top, the study from r²SCAN's energies, in the same gap, has (+1/−1) at 3.16 eV.", "At a charge of +1, it has 1 Sn at 2.11 Å and 5 K at 2.73 to 2.89 Å, where O had 1 Sn at 1.98 Å and 5 K at 2.61 to 2.76 Å. At a charge of −1, it has 5 K at 2.46 to 2.89 Å, where O had 1 Sn at 1.98 Å and 5 K at 2.61 to 2.76 Å (of which 2 K are now 4.99 Å away and 1 Sn is now 3.49 Å away), and lies 2.6 Å off the site.", "At a charge of −1 it has moved so far that it is really an interstitial beside a vacancy. Only the nearest neighbours are listed, so longer bonds may be left out.", "HSE06 often makes so wide a gap too narrow, by a few tenths of an eV or, in the widest, by over 2 eV, so levels may lie further from one edge or both than is given, and one just inside the true gap may be missed."], "on_the_method": {"known_error": "Twenty donors' levels were 0.13 eV from measured ones on average, but the eight deeper than 0.1 eV were 0.3 off and the worst 1.2."}}, "run_times": {"this_property": ["Our DFT code, r²SCAN single point (18 atoms, 32 k-points): 11 s on 4 vCPUs (AMD EPYC 9R14).", "Our DFT code, HSE06 single point with band energies (18 atoms, 32 k-points, bands at 1 k-point): 6.8 min on 16 vCPUs (AMD EPYC).", "Our DFT code, r²SCAN single point with band energies (18 atoms, 60 k-points, bands at 4 k-points): 9 s on 16 vCPUs (AMD EPYC).", "Our DFT code, r²SCAN DFPT Γ-point phonons, permittivity and Born charges with their ground state (18 atoms, 32 k-points, further k-points of its own for the field's response): 52 s on 16 vCPUs (AMD EPYC).", "pydefect, finite-size charge corrections, 14 runs: 2 to 3 s each on 4 vCPUs, summing to 29 s.", "Its runs, timed or not, include those on the perfect crystal, and the semilocal search for the defect's structures."]}}